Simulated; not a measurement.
{"formula": "Cs2NaAsBr6", "space_group": "Fm-3m", "property": "spin–orbit splittings at the band edges", "method": {"name": "r²SCAN with spin–orbit coupling", "program": "dft", "known_error": "In our tests on 11 semiconductors with no atom heavier than tellurium, r²SCAN's split-off energies were typically 5% under the measured ones (in Carrier and Wei, arXiv:cond-mat/0403409), while its gaps are usually too narrow, and its spin splittings have had only one test against measurement (Sakano et al., arXiv:1205.3005)."}, "notes": ["The bands, and so the gap, were made self-consistent with spin–orbit coupling, with no atom moved.", "The crystal has an inversion, which with time reversal keeps every level twofold, so no band's spins are split.", "The remaining notes are on the crystal's structure and ground state.", "The gap of a halide in r²SCAN+rVV10 is typically 25 to 35% too narrow, by our tests."], "structure": {"cell": {"a": 10.988}, "sites": [["Cs", "8c", 0.25, 0.25, 0.25], ["Na", "4a", 0, 0, 0], ["As", "4b", 0.5, 0.5, 0.5], ["Br", "24e", 0.2597, 0, 0]], "relaxed_in": "r²SCAN+rVV10", "starting_structure": "a calculated one from the Materials Project"}, "values": {"r²SCAN_gap_without_the_coupling_eV": 2.73, "r²SCAN_gap_with_the_coupling_eV": 2.69, "valence_top_at": "W", "conduction_bottom_at": "L", "valence_spin_splitting_meV": 0, "valence_spin_splitting_coefficient_α_eV_Å": 0, "conduction_spin_splitting_meV": 0, "conduction_spin_splitting_coefficient_α_eV_Å": 0}, "ground_state": {"method": "r²SCAN+rVV10", "program": "dft", "energy_above_hull_meV_per_atom": 25, "magnetic_order": "none"}, "notes_on_the_results": {"notes": ["Without the coupling, neither edge is a threefold level that lies clear of the other bands, so no split-off energy is given."]}, "run_times": {"this_property": ["r²SCAN single point (10 atoms, 3×3×3 k-mesh): 6 s on 4 vCPUs (Intel Xeon).", "r²SCAN single point (10 atoms, 5×5×5 k-mesh): 6 s on 4 vCPUs (AMD EPYC 9R45).", "r²SCAN single point with band energies, 2 runs (10 atoms, 3×3×3 k-mesh): 5 s (bands at 13 k-points) and 7 s (bands at 22 k-points) on 4 vCPUs (Intel Xeon).", "r²SCAN+SOC single point with band energies (10 atoms, 3×3×3 k-mesh, with a search for the band edges over many further k-points): 4 s on 16 vCPUs (AMD EPYC).", "Together these used 2.7 vCPU-minutes."]}}